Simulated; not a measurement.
{"formula": "CuGa2O4", "space_group": "Imma", "property": "surface energy and band edges", "of": {"face": "(1 0 1)", "termination": "half a plane of Cu, with Ga at 0.67 Å beneath it as cut"}, "method": {"name": "r²SCAN on a slab, with HSE06 for the band edges that are marked so", "program": "dft", "known_error": "Magnets with a gap are untested, and on ten faces of other crystals ionisation energies were on average 0.8 eV too low in r²SCAN and 0.4 eV off in HSE06, and up to 1.7 and 1.1 too low."}, "notes": ["The slab was started in the crystal's magnetic order, and no other was tried at the face.", "The band edges are the crystal's own, and leave out the face's states in the gap.", "The moments are sizes, for each element's outermost atoms, however deep those lie. Each is within a sphere whose radius is about 0.4 of its atom's shortest bond, so a change in that bond at the face changes the value by that alone.", "The cut leaves half of one plane on each side, and a face that ends in a whole plane can have very different values.", "The cut breaks 10.0 Cu–O (1.97 to 2.30 Å) and 6.7 Ga–O (1.86 to 1.87 Å) bonds per nm², for the two new faces together.", "The slab's atoms weren't shaken in DFT, so any distortion that orders the orbitals at the face may have been missed. In our tests with a U on six faces whose ions have a choice of orbitals, shaking lowered two surface energies, by 12 and 23%.", "The slab is bare and stoichiometric. A learned potential (PET-OMat) chose its cut and starting positions, from which r²SCAN relaxed it, with its middle held. A reconstruction may have been missed.", "The remaining notes are on the crystal's structure and ground state.", "r²SCAN can choose the wrong magnetic order, or give one to a crystal that really has none."], "caution": "The crystal's structure or ground state is in some doubt; see the notes after the results.", "values": {"surface_energy_J_per_m2": 1.58, "ionisation_energy_eV": 5.4, "electron_affinity_eV": 4.22, "ionisation_energy_hse06_eV": 6.87, "electron_affinity_hse06_eV": 3.66, "gap_at_face_eV": 0.37, "empty_surface_states_below_conduction_bottom_eV": 0.81, "tensile_surface_stress_averaged_over_directions_N_per_m": -1.1, "outer_atoms_move_out_from_slab_middle_A": {"Cu": -0.39}, "moment_within_spheres_of_topmost_atoms_μB": {"Cu": 0.12}, "their_moment_within_spheres_in_the_crystal_μB": {"Cu": 0.68}}, "structure": {"cell": {"a": 5.672, "b": 5.782, "c": 8.718}, "sites": [["Cu", "4c", 0.25, 0.25, 0.25], ["Ga", "4a", 0, 0, 0], ["Ga", "4e", 0, 0.25, 0.6403], ["O", "8h", 0, 0.0148, 0.2329], ["O", "8i", 0.2354, 0.25, 0.9866]], "relaxed_in": "r²SCAN", "starting_structure": "a calculated one from the Materials Project", "slab": {"atoms": 140, "thickness_A": 23.8, "surface_cell": {"a": 5.95, "b": 10.11, "gamma": 91.9}}}, "ground_state": {"method": "r²SCAN", "program": "dft", "energy_above_hull_meV_per_atom": 35, "magnetic_order": "antiferromagnetic"}, "notes_on_the_results": {"notes": ["The remaining notes are on the crystal's structure and ground state.", "Learned potentials relaxed some other structures of this formula and put them higher, and DFT didn't calculate them, so one may still be lower.", "Without a U, the gap in r²SCAN of a compound with moments on an open d shell can be several times too narrow."]}, "run_times": {"this_property": ["The learned potential PET-OMat, first guess at the structure, which DFT may not use (28 atoms): 9 s on 4 vCPUs (Intel Xeon).", "The learned potential PET-OMat, screening and relaxations of candidate slabs, 4 runs: from 2.7 min (at most 96 atoms, 1 face) to 9.1 min (at most 200 atoms, 7 faces) on 16 vCPUs, summing to 21 min.", "r²SCAN relaxation in a fixed cell, 8 runs (spin-polarised, cell with vacuum): from 70 s (84 atoms, 4 k-points, 6 steps) to 8.3 min (84 atoms, 28 k-points, 5 steps) on 16 vCPUs (AMD EPYC), summing to 37 min.", "r²SCAN relaxation in a fixed cell (140 atoms, 28 k-points, spin-polarised, cell with vacuum, 7 steps): 13 min on 32 vCPUs (AMD EPYC).", "r²SCAN single point, 17 runs (spin-polarised): from 19 s (28 atoms, 48 k-points) to 9.7 min (84 atoms, 60 k-points, cell with vacuum) on 16 vCPUs (AMD EPYC), summing to 48 min.", "r²SCAN single point, 2 runs (140 atoms, 60 k-points, spin-polarised, cell with vacuum): 6.3 to 22 min each on 32 vCPUs.", "r²SCAN single point with band energies, 4 runs (spin-polarised): from 8 s (28 atoms, 30 k-points, bands at 1 k-point) to 12 min (140 atoms, 15 k-points, bands at 22 k-points, cell with vacuum) on 16 vCPUs (AMD EPYC), summing to 36 min.", "r²SCAN single point with band energies (140 atoms, 60 k-points, bands at 22 k-points, spin-polarised, cell with vacuum): 24 min on 32 vCPUs (Intel Xeon).", "HSE06 single point with band energies (28 atoms, 30 k-points, bands at 2 k-points, spin-polarised): 83 s on 16 vCPUs (AMD EPYC).", "HSE06 single point, 4 runs (spin-polarised, cell with vacuum): from 4.3 min (84 atoms, 4 k-points) to 20 min (84 atoms, 8 k-points) on 16 vCPUs (AMD EPYC), summing to 47 min.", "Together these used 86 vCPU-hours.", "These runs were for 4 cuts of its faces together."]}}